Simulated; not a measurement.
{"formula": "KTl2BrF2", "space_group": "P2_1/m", "property": "spin–orbit splittings at the band edges", "method": {"name": "r²SCAN with spin–orbit coupling", "program": "dft", "known_error": "In our tests on 11 semiconductors with no atom heavier than tellurium, r²SCAN's split-off energies were typically 5% under the measured ones (in Carrier and Wei, arXiv:cond-mat/0403409), while its gaps are usually too narrow, and its spin splittings have had only one test against measurement (Sakano et al., arXiv:1205.3005)."}, "notes": ["The bands, and so the gap, were made self-consistent with spin–orbit coupling, with no atom moved.", "The crystal has an inversion, which with time reversal keeps every level twofold, so no band's spins are split.", "Coordinates of k are in the reciprocal axes of the conventional cell.", "The remaining notes are on the crystal's structure and ground state.", "Without spin–orbit coupling, the gap in r²SCAN+rVV10 of a halide of Tl or Pb is typically about 10% too narrow.", "With spin–orbit coupling a gap in r²SCAN+rVV10 is usually too narrow, so it needn't be nearer the real one than the gap without."], "caution": "The crystal's structure or ground state is in some doubt; see the notes after the results.", "structure": {"cell": {"a": 7.097, "b": 6.162, "c": 7.21, "beta": 106.11}, "sites": [["K", "2e", 0.1605, 0.25, 0.4529], ["Tl", "2e", 0.0709, 0.25, 0.9463], ["Tl", "2e", 0.5865, 0.25, 0.195], ["Br", "2e", 0.6513, 0.25, 0.674], ["F", "4f", 0.1396, 0.5067, 0.7268]], "relaxed_in": "r²SCAN+rVV10", "starting_structure": "a calculated one from the Alexandria database"}, "values": {"r²SCAN_gap_without_the_coupling_eV": 3.16, "r²SCAN_gap_with_the_coupling_eV": 2.98, "valence_top_at": "zone-boundary point k = (0.5, 0, −0.5)", "conduction_bottom_at": "near k = (0.02, 0.19, −0.4)", "valence_spin_splitting_meV": 0, "valence_spin_splitting_coefficient_α_eV_Å": 0, "conduction_spin_splitting_meV": 0, "conduction_spin_splitting_coefficient_α_eV_Å": 0}, "ground_state": {"method": "r²SCAN+rVV10", "program": "dft", "energy_above_hull_meV_per_atom": 28, "magnetic_order": "none"}, "notes_on_the_results": {"notes": ["Without the coupling, neither edge is a threefold level that lies clear of the other bands, so no split-off energy is given.", "The remaining notes are on the crystal's structure and ground state.", "The crystal's strongest bonds, judged by their lengths, formed layers before its relaxation, and now form a three-dimensional network."]}, "run_times": {"this_property": ["r²SCAN single point, 2 runs (12 atoms): 15 s (36 k-points) and 35 s (120 k-points) on 4 vCPUs (Intel Xeon).", "r²SCAN single point with band energies (12 atoms, 36 k-points, bands at 86 k-points): 10 s on 16 vCPUs (Intel Xeon).", "r²SCAN single point with band energies, 2 runs (12 atoms, 36 k-points): 11 s (bands at 15 k-points) and 15 s (bands at 28 k-points) on 4 vCPUs (Intel Xeon).", "r²SCAN+SOC single point with band energies (12 atoms, 36 k-points, with a search for the band edges over many further k-points): 11 s on 16 vCPUs (Intel Xeon).", "Together these used 11 vCPU-minutes."]}}